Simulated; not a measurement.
{"formula": "Hf4CuSi3", "space_group": "Pmm2", "property": "Bader charges", "method": {"name": "r²SCAN, with Bader's analysis of the density", "program": "our DFT code", "known_error": "In our tests on over 100 crystals, our DFT code's and VASP's mean charges of an element differed by 0.01 e in the median, and by about 0.3 e at most, in perchlorates, where our DFT code's match a calculation with all the electrons."}, "notes": ["Sites are numbered by element in the order of the structure's list, and are given only where an element's atoms differ by 0.05 e or more.", "A Bader charge is not an oxidation state: in a salt it's usually smaller, and in an alloy it also counts how the atoms share the space.", "Our own script averages the atoms' charges, and gives any maximum of the density on a bond between two like atoms of a non-metal or metalloid to those atoms.", "Electrons between the atoms, as in an electride, count as an atom's unless the density has a maximum there.", "The values leave out spin–orbit coupling."], "structure": {"cell": {"a": 3.693, "b": 3.713, "c": 9.929}, "sites": [["Hf", "1a", 0, 0, 0], ["Hf", "1b", 0, 0.5, 0.294], ["Hf", "1c", 0.5, 0, 0.4966], ["Hf", "1d", 0.5, 0.5, 0.7949], ["Cu", "1a", 0, 0, 0.7188], ["Si", "1b", 0, 0.5, 0.5738], ["Si", "1c", 0.5, 0, 0.2257], ["Si", "1d", 0.5, 0.5, 0.0665]], "relaxed_in": "r²SCAN", "starting_structure": "a calculated one from the Materials Project"}, "values": {"mean_charges_e": {"Hf": 1.39, "Cu": -1.32, "Si": -1.41}, "charges_of_unlike_sites_e": {"Hf1": 1.32, "Hf2": 1.34, "Hf3": 1.43, "Hf4": 1.47}, "mean_basin_volumes_Å3": {"Hf": 14.9, "Cu": 17.4, "Si": 19.7}}, "ground_state": {"method": "r²SCAN", "program": "our DFT code", "energy_above_hull_meV_per_atom": 45, "magnetic_order": "none"}, "run_times": {"this_property": ["Our DFT code, r²SCAN single point with Bader charges (8 atoms, 704 k-points): 64 s on 4 vCPUs (AMD EPYC)."]}}